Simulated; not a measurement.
{"formula": "YAgMgF6", "space_group": "P4_2nm", "property": "point defect", "of": {"defect": "Y vacancy"}, "method": {"name": "r²SCAN supercell at one k-point, searched from several starting structures in PBEsol, corrected for its size, and set against HSE06's band edges", "program": "VASP 6.6.1, with our DFT code for the band edges and the permittivity, and pydefect 0.10.1 for the correction"}, "notes": ["Charges from +1 to −3 were calculated, in a supercell of 72 atoms whose images lie 10.2 Å apart. There, at one mean-value k-point, away from Γ, VASP relaxed 20 defect structures with PBEsol, and then, with r²SCAN, the best at each charge that the defect held. A relaxation stops, often at its first step in the second functional, once it is predicted to gain under 4 meV more in the first or 8 meV in the second, and that gain is counted. One that runs out of steps may have up to 50 meV left. The size correction (after Kumagai and Oba) uses a static permittivity of 6.0 to 7.1 by axis.", "Each charge's spin was chosen at a k-point that splits degenerate levels, and in PBEsol unless another came close there, so a higher one may be the true one. Only the nearest neighbours are listed, so longer bonds may be left out.", "The remaining notes are on the crystal's structure and ground state.", "r²SCAN puts Cu's and Ag's filled d levels too high, so such a compound's gap is typically 1 to 2 eV too narrow, and can close."], "caution": "Some of these results are doubtful; see the notes after them.", "structure": {"cell": {"a": 5.111, "c": 10.054}, "sites": [["Ag", "2a", 0, 0, 0], ["Y", "2a", 0, 0, 0.3283], ["Mg", "2a", 0, 0, 0.6669], ["F", "4c", 0.1736, 0.1736, 0.5092], ["F", "4c", 0.2011, 0.2011, 0.8031], ["F", "4c", 0.2267, 0.2267, 0.1856]], "relaxed_in": "r²SCAN", "starting_structure": "a calculated one from the Alexandria database"}, "values": {"stable_charges": null, "transition_levels": null, "formation_energy_with_fermi_level_at_valence_band_top_eV": null, "formation_energy_with_fermi_level_in_mid_gap_eV": null}, "ground_state": {"method": "r²SCAN", "program": "our DFT code", "energy_above_hull_meV_per_atom": 92, "magnetic_order": "none"}, "notes_on_the_results": {"notes": ["The band edges are HSE06's, by our DFT code, 4.9 eV apart. Aligned by the mean electrostatic potential, HSE06's valence-band top lies 1.09 eV below r²SCAN's, and its conduction-band bottom 0.52 eV above r²SCAN's, whose gap is 3.31 eV with the supercell's settings. Unless it is said below, a deep level stays put while those edges move, so its depth changes by that edge's shift.", "The defect's levels aren't settled, since at a charge of +1, 0 and −1 a run didn't finish or didn't settle.", "The study goes on without counting those runs of the defect, so none of the numbers below is settled. That leaves no calculated state at a charge of +1 and 0, though one there may be stable. It may lie far lower, so any formation energy below may be far too high, and any charge beyond those that were calculated is a guess. As the Fermi level rises through the gap, the defect's charge goes from 0 to −1, then −2, then −3. (0/−1) isn't settled: at a charge of 0, a state that holds its hole may be missing. (−1/−2) lies 1.40 eV above the valence-band top and 3.53 eV below the conduction-band bottom. (−2/−3) lies 2.42 eV above the valence-band top and 2.51 eV below the conduction-band bottom. It isn't known whether the defect can turn positive.", "At a charge of −3, one F atom nearby moves 1.5 Å away from the site, and then has 1 Mg at 1.92 Å, 1 Ag at 2.31 Å and 1 Y at 2.41 Å, while one other F atom moves 1.5 Å away from the site. At a charge of −2, with one unpaired electron and 48% of the atoms' spin on one Ag, one Ag atom nearby moves 1.5 Å towards the site, and then has 3 F at 2.14 to 2.56 Å, while 2 other Ag atoms move 1.3 to 1.5 Å towards the site. At a charge of −1, with two unpaired electrons, one Ag atom nearby moves 1.4 Å towards the site, and then has 3 F at 2.12 to 2.55 Å, while 2 other Ag atoms move 1.3 to 1.4 Å towards the site.", "Formation energy, not settled: −1.60 eV with the Fermi level in mid-gap (1.72 eV or less at the valence-band top and −9.00 eV at the conduction-band bottom), under the conditions of growth that favour the defect most, with a chemical potential, counted from the element at 0 K, of −13.10 eV for Y, in equilibrium with solid YAgF₄ (structure by analogy), solid AgF₂ from the Materials Project and solid YF₃ from the Materials Project. Under the conditions that favour it least, it costs 1.76 eV more. Where the energy is below zero, the defect would form until it had moved the Fermi level. These energies put the crystal 92 meV per atom above its competing phases of other formulas, so it is taken as level with them, which narrows the chemical potentials' range or fixes them.", "At a charge of −2 the defect can capture an electron from the conduction-band bottom, which frees 2.51 eV. Its luminescence isn't settled, since its levels aren't, so these numbers are only for information. The atoms then move, by 10.1 amu^½ Å in mass-weighted distance, and give 1.29 eV to phonons, so the emission peaks at 1.22 eV. Of that relaxation, 0.77 eV is the correction for the cell's size, mostly for the ions' polarisation beyond it. The motion and its forces are only those within the cell. By the forces that set off that motion, the phonons' mean energy is 52 meV, and so the Huang–Rhys factor is 25. That makes the band 0.61 eV wide at half its height in the cold, and 0.70 eV at 300 K. The two states' parabolas cross 0.29 eV up, which is the classical barrier to capture without light. Any error in HSE06's gap passes into these energies.", "At a charge of +1, 0 and −1 at least one starting structure didn't settle, or rearranged the whole cell, and is left out. At a charge of −1 or above, the vacancy's holes can bond the anions around it in many ways. So further starting structures brought those anions together, or moved one towards the empty site. The most promising new structures, if any, were also relaxed in r²SCAN, and count where it finds them clearly lower. A still lower one isn't ruled out."], "on_the_method": {"known_error": "This sort of defect wasn't checked systematically, but donors' levels deeper than 0.1 eV were 0.4 eV from measured ones on average, and anion vacancies' 0.6 eV; formation energies were 0.5 eV off for Schottky and Frenkel pairs, nearly all in halides, and a like calculation of neutral oxygen vacancies was 0.8 eV off."}}, "run_times": {"this_property": ["Our DFT code, r²SCAN single point (18 atoms, 75 k-points): 9 s on 4 vCPUs (Intel Xeon).", "Our DFT code, HSE06 single point with band energies (18 atoms, 18 k-points, bands at 1 k-point): 32 s on 16 vCPUs (AMD EPYC).", "Our DFT code, r²SCAN single point with band energies (18 atoms, 64 k-points, bands at 4 k-points): 12 s on 4 vCPUs (Intel Xeon).", "Our DFT code, r²SCAN DFPT Γ-point phonons, permittivity and Born charges with their ground state (18 atoms, 75 k-points, further k-points of its own for the field's response): 54 s on 16 vCPUs (AMD EPYC).", "pydefect, finite-size charge corrections, 11 runs: 1 to 3 s each on 4 vCPUs, summing to 22 s.", "Its runs, timed or not, include those on the perfect crystal, and any on an element, but not those behind its hull of competing phases."]}}